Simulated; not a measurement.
{"formula": "Cs3TlMn2Cl8", "space_group": "P-3m1", "property": "altermagnetism and spin splitting", "method": {"name": "r²SCAN+U+rVV10 (U = 1.7 eV on Mn)", "program": "dft", "known_error": "Its classing of a given order agreed with a second analysis for all 137 antiferromagnets in our tests, so it is as sure as the calculated order and structure."}, "notes": ["These values belong to the calculated collinear order, which may well not be the real one, and another order would have others.", "In the calculated order, spins are opposed in all of the Mn–Mn pairs at 5.61 Å and in none at 7.48 Å. The real crystal's pattern can be another.", "The values leave out spin–orbit coupling.", "The remaining notes are on the crystal's structure and ground state.", "In our tests on five chlorides and bromides, the gap in r²SCAN with a U was up to 1.5 eV too narrow.", "With spin–orbit coupling a gap in r²SCAN+U+rVV10 is usually too narrow, so it needn't be nearer the real one than the gap without.", "r²SCAN+U+rVV10 can choose the wrong magnetic order, or give one to a crystal that really has none."], "values": {"is_altermagnet": false, "largest_spin_moment_within_a_sphere_μB": 4.27}, "structure": {"cell": {"a": 7.476, "c": 9.855}, "sites": [["Cs", "1a", 0, 0, 0], ["Cs", "2d", "1/3", "2/3", 0.385], ["Tl", "1b", 0, 0, 0.5], ["Mn", "2d", "1/3", "2/3", 0.8179], ["Cl", "2d", "1/3", "2/3", 0.0516], ["Cl", "6i", 0.1706, 0.8294, 0.7077]], "relaxed_in": "r²SCAN+U+rVV10 (U = 1.7 eV on Mn)", "starting_structure": "a calculated one from the Alexandria database"}, "ground_state": {"method": "r²SCAN+U+rVV10", "program": "dft", "energy_above_hull_meV_per_atom": 81, "magnetic_order": "antiferromagnetic"}, "notes_on_the_results": {"notes": ["It isn't an altermagnet, since an inversion takes one spin's atoms to the other's, which makes the two spins' bands the same at every k-point. None of the orders that were searched is one."]}}